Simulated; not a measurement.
{"material": "amorphous SiO₂/largely crystalline HfO₂ with an oxide layer of 75% Ta and 25% Gd", "family": "dipole layers between amorphous silica and largely crystalline hafnia", "design": {"dopant": "Gd", "codopant": "Ta", "share": 75}, "added_cations_1e14_per_cm2": {"Gd": 1.81, "Ta": 5.44}, "method": "Learned potentials made this structure. NEP89 quenched the two films, and PET-MAD relaxed them, and then, with every mass set to 25 u, melted the middle of the stack at 5000 K, held it at 3200 K for 4.5 ps, cooled it to 1400 K in 9 ps and then to 100 K, and relaxed it. r²SCAN in VASP at 420 eV (PAW, Γ point, dipole correction) then relaxed it for up to 12 steps, towards 0.12 eV/Å. Atoms tagged 0 stayed where the potentials put them, and those tagged 2 moved as one body. A threshold shift is the vacuum step of a blank, which is the same stack with a layer of HfO₂, less this stack's. The learned potential is poor for open 4f shells, so it melted Y in place of Gd, and only the DFT relaxation tells the two apart. There Gd is trivalent, with its 4f electrons held in the core, so their levels are left out of the gap. Our DFT code has no PAW file of Eu, Gd or Yb with 4f in the core, so VASP calculated these cells. The undoped ones are our DFT code's.", "check_against_measurements": "This method missed its check: for six elements, differences between mean shifts were 0.32 V off, where 0.25 was allowed and predicting no change gives 0.44. That supports a large change's direction, and not its size. The other quantities are unchecked. Measured with Gd alone, in other stacks: about −0.35 V from a cap of unknown dose, though +0.11 V without the gate's silicon overlayer (Caraveo-Frescas et al., Applied Physics Letters, 2012).", "limits": "There is no silicon channel, gate metal or fixed charge, and the layer was put at the interface by hand. The potentials have no explicit long-range electrostatics. PET-MAD's energies favour large dipoles more than r²SCAN's do, so it probably exaggerates differences between layers. The slab's free faces can set its gap. The melt's height is fixed by an assumed volume for each oxide, which the added thickness mostly repeats.", "note": "This is one small glass. Its step scatters from glass to glass by 0.6 to 1.2 V, depending on the layer, so only the mean of many is a prediction. A state's shares are of its weight inside VASP's PAW spheres, and another division would give other shares.", "zero_of_the_shifts": "The blank only adds HfO₂ to HfO₂, which should shift nothing, yet its vacuum step lies 0.26 ± 0.05 V from that of the stack with no layer, for an unknown cause. So the zero of these shifts is unsure by about that much, and those from the blank were mostly more negative than the measured ones. This layer's mean shift is negative from the blank and positive from the stack with no layer, so the calculation doesn't show which way it moves a threshold.", "threshold_shift_of_all_cells_V": {"mean": -0.2, "standard_error": 0.069, "cells": 125, "mean_from_the_stack_with_no_layer": 0.067}, "r2SCAN": {"vacuum_step_hafnia_less_silica_eV": -2.122, "slab_gap_eV": 4.206, "highest_filled_state_shares": {"O": 0.94, "Si": 0.0, "Hf": 0.05, "Ta": 0.01, "Gd": 0.01}, "lowest_empty_state_shares": {"O": 0.11, "Si": 0.01, "Hf": 0.04, "Ta": 0.82, "Gd": 0.02}, "threshold_shift_V": 0.297, "largest_force_left_eV_per_angstrom": 0.33, "dopants": {"Gd": {"effective_coordination_number": 5.71, "oxygen_bond_angstrom": 2.329, "share_of_its_oxygens_on_Si": 0.31, "share_of_its_oxygens_on_Hf": 0.69}, "Ta": {"effective_coordination_number": 4.6, "oxygen_bond_angstrom": 1.91, "share_of_its_oxygens_on_Si": 0.54, "share_of_its_oxygens_on_Hf": 0.27}}, "Si_O_Si_bridges": 40, "oxygens_on_one_Si": 16, "O_O_bonds": 0}, "structure_from_the_learned_potentials": {"cell_angstrom": [10.5, 10.5, 30.0], "elements": "O Si O O O O O O Si Si O O O Si O O O Si O O Si O O O Si Si O Si Si Si Si O O O O O O Si Si O Si O Si O O O O O Si Si O O O Si O O O Si O O Si O Si O O Si Si O O O O O Hf O O O Hf O O O O O O O O O Hf O Hf O O O O O O O Hf O O O O O Hf O Hf O O O Hf O Hf Hf Hf O O O Hf O Hf Hf O O O Hf Hf O Hf O Hf O O Hf O O O Hf O Hf Hf Hf O Hf O O O O Ta O O O O O O O Gd Ta O Ta O O O O O O Ta Ta Gd O Ta O", "tags": "11000011000111110101000110110001100010001001010111000100100101010110100021211122221122221212212211122111121222221212111121122122212211111212211111111111111111111111111111", "positions_angstrom": [[8.383, 8.202, 16.046], [0.825, 1.091, 9.546], [7.84, 9.416, 5.918], [8.157, 5.403, 7.707], [1.144, 0.239, 6.164], [3.814, 4.537, 5.905], [7.08, 8.819, 10.553], [6.594, 0.911, 10.04], [5.002, 1.686, 6.44], [2.759, 5.348, 6.868], [5.724, 2.92, 5.694], [4.525, 9.786, 10.254], [5.803, 8.911, 13.836], [5.318, 7.383, 14.173], [8.649, 6.726, 11.775], [6.64, 6.572, 14.678], [7.448, 3.324, 9.215], [9.798, 5.571, 11.43], [1.737, 1.59, 8.286], [3.294, 0.108, 12.499], [8.158, 5.497, 6.079], [0.932, 2.723, 5.966], [3.029, 6.828, 6.286], [9.412, 5.102, 9.93], [7.764, 6.764, 15.859], [9.995, 9.21, 8.97], [1.265, 2.368, 12.962], [10.452, 2.65, 12.085], [6.322, 9.556, 6.484], [4.019, 7.942, 6.902], [8.679, 4.283, 8.757], [5.285, 5.591, 10.271], [9.737, 8.629, 10.442], [1.177, 5.092, 6.766], [6.14, 9.698, 8.102], [0.122, 8.522, 5.921], [9.811, 4.139, 12.248], [4.744, 5.787, 8.764], [5.435, 4.437, 6.149], [9.903, 0.354, 9.02], [5.208, 3.06, 13.974], [5.652, 0.36, 5.823], [0.051, 3.935, 6.544], [3.245, 4.9, 11.622], [9.838, 3.474, 7.939], [4.998, 3.055, 10.304], [8.956, 8.503, 7.957], [1.844, 0.083, 10.351], [3.107, 9.837, 11.096], [6.138, 2.333, 9.376], [4.578, 7.365, 8.338], [5.369, 8.294, 6.07], [9.338, 4.465, 5.59], [8.43, 8.306, 11.365], [8.583, 6.984, 5.679], [2.973, 9.179, 6.811], [0.305, 2.278, 10.534], [1.333, 9.26, 6.768], [5.412, 1.902, 7.985], [0.79, 6.194, 11.673], [9.041, 8.372, 6.336], [6.085, 1.641, 13.964], [1.845, 1.586, 6.667], [8.567, 9.188, 12.75], [5.596, 4.886, 7.711], [4.758, 4.363, 11.264], [6.081, 9.881, 9.741], [3.397, 1.702, 6.257], [2.705, 8.243, 11.362], [3.217, 5.222, 8.45], [0.969, 8.95, 8.325], [6.674, 5.241, 5.45], [6.459, 7.772, 24.124], [8.989, 2.951, 17.377], [10.415, 6.034, 24.497], [1.261, 2.502, 20.702], [7.886, 2.332, 19.06], [9.23, 2.573, 20.595], [2.357, 9.53, 24.544], [5.162, 9.521, 24.493], [2.676, 4.274, 22.72], [10.456, 4.285, 22.534], [3.759, 0.746, 18.926], [6.501, 5.964, 20.59], [2.358, 6.024, 24.538], [7.931, 0.775, 22.733], [6.457, 0.773, 24.12], [7.603, 9.526, 24.55], [0.137, 4.366, 20.412], [10.462, 0.776, 22.537], [6.821, 4.137, 18.757], [10.407, 2.537, 24.488], [2.681, 0.775, 22.729], [1.265, 5.991, 20.728], [5.212, 7.766, 22.535], [7.934, 7.779, 22.739], [2.783, 9.332, 18.718], [4.377, 9.519, 20.851], [7.015, 6.37, 17.302], [5.205, 4.271, 22.528], [2.351, 2.529, 24.539], [1.463, 1.133, 15.541], [5.237, 0.852, 20.366], [9.453, 9.583, 20.932], [10.464, 1.586, 16.823], [10.464, 7.791, 22.544], [1.403, 9.711, 20.177], [7.928, 4.281, 22.727], [3.796, 6.024, 23.011], [7.598, 2.526, 24.539], [9.046, 6.029, 23.023], [1.208, 4.278, 24.117], [2.697, 5.972, 19.229], [5.211, 0.768, 22.532], [9.312, 7.804, 18.857], [5.16, 6.017, 24.489], [5.307, 7.686, 20.452], [9.306, 0.428, 15.517], [0.11, 7.869, 20.364], [7.96, 6.336, 19.229], [5.156, 2.524, 24.486], [1.535, 4.257, 18.837], [4.053, 7.759, 18.896], [1.214, 7.779, 24.127], [1.208, 0.778, 24.122], [4.003, 5.963, 20.831], [3.797, 9.525, 23.016], [7.603, 6.022, 24.548], [9.041, 2.53, 23.014], [3.246, 5.875, 17.168], [10.413, 9.537, 24.508], [3.792, 2.525, 23.009], [3.994, 2.507, 20.862], [1.569, 7.619, 18.924], [3.652, 2.595, 13.945], [5.487, 4.188, 20.418], [1.238, 1.289, 18.411], [6.454, 4.274, 24.116], [0.048, 0.739, 20.278], [9.05, 9.53, 23.028], [2.682, 7.777, 22.732], [2.637, 2.538, 19.262], [6.861, 8.2, 19.39], [9.232, 6.067, 20.91], [5.499, 3.809, 15.351], [4.134, 4.116, 18.859], [2.596, 6.608, 12.296], [2.062, 6.878, 14.099], [2.336, 8.842, 16.789], [6.386, 10.293, 16.424], [9.563, 5.04, 18.688], [0.806, 10.162, 13.489], [6.52, 2.498, 20.698], [4.318, 7.381, 15.451], [5.328, 4.944, 17.048], [2.438, 7.151, 16.002], [5.518, 3.989, 12.654], [2.406, 1.148, 13.944], [9.342, 1.568, 12.69], [6.715, 0.662, 19.022], [0.613, 3.434, 16.147], [8.789, 5.476, 15.676], [3.816, 0.186, 15.122], [9.31, 0.657, 18.557], [9.567, 0.004, 13.702], [10.099, 4.788, 16.835], [7.922, 9.464, 17.846], [4.476, 6.805, 12.933], [5.589, 0.009, 14.824], [0.776, 6.249, 16.512]]}, "structure_after_r2SCAN": {"cell_angstrom": [10.5, 10.5, 30.0], "elements": "O Si O O O O O O Si Si O O O Si O O O Si O O Si O O O Si Si O Si Si Si Si O O O O O O Si Si O Si O Si O O O O O Si Si O O O Si O O O Si O O Si O Si O O Si Si O O O O O Hf O O O Hf O O O O O O O O O Hf O Hf O O O O O O O Hf O O O O O Hf O Hf O O O Hf O Hf Hf Hf O O O Hf O Hf Hf O O O Hf Hf O Hf O Hf O O Hf O O O Hf O Hf Hf Hf O Hf O O O O Ta O O O O O O O Gd Ta O Ta O O O O O O Ta Ta Gd O Ta O", "tags": "11000011000111110101000110110001100010001001010111000100100101010110100021211122221122221212212211122111121222221212111121122122212211111212211111111111111111111111111111", "positions_angstrom": [[8.726, 8.82, 15.196], [0.783, 1.137, 9.534], [7.84, 9.416, 5.918], [8.157, 5.403, 7.707], [1.144, 0.239, 6.164], [3.814, 4.537, 5.905], [7.066, 8.801, 10.504], [6.6, 0.916, 10.04], [5.002, 1.686, 6.44], [2.759, 5.348, 6.868], [5.724, 2.92, 5.694], [4.51, 9.846, 10.228], [5.632, 9.256, 13.344], [5.292, 7.72, 13.77], [8.613, 6.731, 11.777], [6.719, 7.074, 14.267], [7.448, 3.324, 9.215], [9.729, 5.546, 11.437], [1.737, 1.59, 8.286], [3.257, 0.169, 12.462], [8.158, 5.497, 6.079], [0.932, 2.723, 5.966], [3.029, 6.828, 6.286], [9.38, 5.106, 9.931], [7.985, 7.384, 15.261], [9.995, 9.21, 8.97], [1.246, 2.442, 12.808], [10.313, 2.597, 12.076], [6.322, 9.556, 6.484], [4.019, 7.942, 6.902], [8.679, 4.283, 8.757], [5.33, 5.623, 10.241], [9.747, 8.579, 10.412], [1.177, 5.092, 6.766], [6.14, 9.698, 8.102], [0.122, 8.522, 5.921], [9.687, 4.103, 12.248], [4.744, 5.787, 8.764], [5.435, 4.437, 6.149], [9.903, 0.354, 9.02], [5.195, 3.36, 13.93], [5.652, 0.36, 5.823], [0.051, 3.935, 6.544], [3.234, 4.924, 11.528], [9.838, 3.474, 7.939], [5.01, 3.072, 10.309], [8.956, 8.503, 7.957], [1.813, 0.173, 10.358], [3.083, 9.908, 11.036], [6.141, 2.337, 9.373], [4.578, 7.365, 8.338], [5.369, 8.294, 6.07], [9.338, 4.465, 5.59], [8.422, 8.312, 11.322], [8.583, 6.984, 5.679], [2.973, 9.179, 6.811], [0.156, 2.285, 10.508], [1.333, 9.26, 6.768], [5.412, 1.902, 7.985], [0.737, 6.152, 11.609], [9.041, 8.372, 6.336], [6.112, 1.981, 13.976], [1.845, 1.586, 6.667], [8.576, 9.257, 12.628], [5.596, 4.886, 7.711], [4.76, 4.42, 11.209], [6.078, 9.889, 9.729], [3.397, 1.702, 6.257], [2.623, 8.328, 11.191], [3.217, 5.222, 8.45], [0.969, 8.95, 8.325], [6.674, 5.241, 5.45], [6.505, 8.468, 23.67], [8.966, 3.615, 16.92], [10.461, 6.73, 24.044], [1.345, 3.205, 20.333], [7.927, 3.038, 18.644], [9.276, 3.297, 20.192], [2.403, 10.226, 24.091], [5.208, 10.218, 24.04], [2.722, 4.971, 22.267], [10.502, 4.982, 22.08], [3.791, 1.44, 18.486], [6.568, 6.665, 20.176], [2.404, 6.72, 24.085], [7.978, 1.472, 22.279], [6.504, 1.469, 23.667], [7.65, 10.222, 24.096], [0.191, 5.036, 19.99], [10.508, 1.473, 22.083], [6.916, 4.934, 18.349], [10.454, 3.233, 24.034], [2.728, 1.471, 22.276], [1.306, 6.658, 20.338], [5.258, 8.463, 22.082], [7.98, 8.476, 22.286], [2.9, 9.96, 18.333], [4.42, 10.196, 20.345], [7.358, 7.176, 16.785], [5.251, 4.968, 22.074], [2.398, 3.225, 24.086], [1.474, 1.546, 15.416], [5.277, 1.546, 19.883], [9.508, 10.266, 20.493], [10.473, 2.202, 16.521], [10.51, 8.487, 22.091], [1.455, 10.423, 19.726], [7.974, 4.977, 22.274], [3.842, 6.72, 22.557], [7.645, 3.222, 24.085], [9.092, 6.726, 22.57], [1.254, 4.974, 23.663], [2.747, 6.628, 18.888], [5.257, 1.464, 22.079], [9.438, 8.457, 18.399], [5.207, 6.714, 24.036], [5.397, 8.363, 20.012], [9.307, 0.802, 15.601], [0.176, 8.57, 19.948], [8.042, 6.998, 18.808], [5.203, 3.221, 24.032], [1.603, 4.93, 18.471], [4.175, 8.354, 18.441], [1.26, 8.476, 23.674], [1.254, 1.475, 23.668], [4.079, 6.663, 20.436], [3.843, 10.221, 22.562], [7.65, 6.719, 24.094], [9.088, 3.226, 22.56], [3.176, 6.441, 16.852], [10.46, 10.234, 24.054], [3.838, 3.222, 22.556], [4.062, 3.189, 20.423], [1.696, 8.31, 18.618], [3.657, 2.831, 13.788], [5.56, 4.905, 19.98], [1.233, 2.048, 18.091], [6.5, 4.97, 23.662], [0.131, 1.448, 19.896], [9.096, 10.226, 22.574], [2.728, 8.474, 22.278], [2.694, 3.239, 18.861], [6.962, 8.851, 18.975], [9.284, 6.774, 20.468], [5.396, 4.248, 15.251], [4.211, 4.847, 18.468], [2.545, 6.676, 12.084], [2.065, 7.167, 13.837], [2.411, 9.383, 16.447], [6.394, 10.296, 16.046], [9.615, 5.654, 18.278], [0.819, 10.155, 13.723], [6.559, 3.187, 20.211], [4.409, 7.678, 15.149], [5.365, 5.844, 16.574], [2.408, 7.681, 15.671], [5.576, 4.206, 12.589], [2.423, 1.363, 13.832], [9.378, 1.453, 12.815], [6.745, 1.376, 18.514], [0.674, 4.022, 15.769], [8.943, 6.057, 15.078], [3.843, 0.49, 15.049], [9.336, 1.415, 18.261], [9.546, -0.152, 13.899], [10.096, 5.353, 16.405], [8.107, 10.113, 17.44], [4.457, 6.95, 12.65], [5.551, 0.248, 14.53], [0.734, 6.894, 16.234]]}, "run_times": ["melt and quench of 2 cells with the learned potential PET-MAD, 64 runs (170 atoms): 2,797 to 6,468 s each on 4 vCPUs (AMD EPYC, Intel Xeon).", "r²SCAN relaxation in VASP, 127 runs (170 atoms): 1,144 to 11,300 s each on 16 vCPUs (AMD EPYC, Intel Xeon).", "HSE06 single point in VASP, 4 runs (170 atoms): 1,618 to 2,633 s each on 16 vCPUs (AMD EPYC)."]}